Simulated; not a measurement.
{"material": "amorphous Si₇₆C₂₄ at 2.161 g/cm³", "family": "covalent amorphous films", "design": {"base": "Si", "second": "C", "second_percent": 24, "third": null, "third_percent": 0, "fourth": null, "fourth_percent": 0, "packing": 89}, "nominal_atomic_percent": {"C": 24.0, "Si": 76.0}, "method": "One cell of this glass, which learned potentials quenched from the melt and DFT then relaxed. One cell's values scatter about the glass's. Springs hindered gas molecules from forming while it was hot, and where there is Si they also hinder any O from bonding to C or H. The density is an input. So fast a quench leaves far more dangling bonds than a real film has, and the composition may really crystallise or unmix. VASP then calculated the cells in r²SCAN+rVV10 at one k-point, without spin. A cell counts as relaxed if no force is over 0.15 eV/Å. A learned potential proposes how the ions follow a strain or a field, and directions in which it slides are pinned. That can leave one cell's modulus a fifth too high. The moduli are Voigt's averages, an upper bound. Neighbours are counted within 0.4 Å of the sum of their covalent radii but not across four-membered rings, and their means are over the atoms other than hydrogen. The mean bond length averages each kind of bond's median, and leaves out bonds to hydrogen. The formation energy is from the elements' crystals and molecules, whose runs had their own cutoff and k-meshes, with no correction. The electrons' responses are plain r²SCAN's. The spectrum is of independent electrons on a finer mesh, with the empty bands raised by HSE06's shift. The index is at 633 nm, from ε∞ in a finite field, with that spectrum's dispersion. A defect's absorption can pull a cell's index below √ε∞.", "check_against_measurements": {"summary": "Against measurements on deposited films, at their measured densities, this method's mean error, and its root-mean-square error in a change, were: Young's modulus 15% high and 31% (9 cases, and 4 with no value); index 31% high and 76% (10 cases, and 7 with no value); dielectric constant κ 4% low and 23% (13 cases, and 1 with no value). Over amorphous materials of all sorts, they were 1% high and 2% for 50 bond lengths, and 1% high and 13% for 53 coordination numbers. The index did no better than predicting no change. No formation energy or thermal conductivity was compared.", "properties": {"Young's modulus": {"bar": "missed, with an error in a change of 31%, against a bar of 22% and 143% for predicting no change", "least_change_taken_as_resolved": "37%"}, "dielectric constant κ": {"bar": "missed, with an error in a change of 23%, against a bar of 15% and 40% for predicting no change", "least_change_taken_as_resolved": "27%"}, "mean bond length": {"bar": "missed, with an error in a change of 2.7% among films, against a bar of 2% and 22% for predicting no change", "least_change_taken_as_resolved": "4%"}, "mean coordination number": {"bar": "missed, with an error in a change of 13% (15% among films), against a bar of 10% and 69% for predicting no change", "least_change_taken_as_resolved": "17%"}}, "failed": {"refractive index": "an error in a change of 76%, against a bar of 3.5% and 18% for predicting no change"}}, "atoms_in_the_cell": {"C": 24, "Si": 76}, "density_g_per_cm3": 2.161, "youngs_modulus_gpa": 118.645, "mean_coordination": 3.9, "mean_bond_length_angstrom": 2.171, "formation_energy_ev_per_atom": 0.294, "pressure_gpa": -5.969, "bulk_modulus_gpa": 58.003, "shear_modulus_gpa": 51.181, "hse06_gap_between_levels_at_gamma_ev": 0.417, "failures": ["It gave no response to a field. Its ε∞ was very uneven or far too large, as a level in the gap can make it, and is left out."], "structure_from_the_learned_potential": {"cubic_cell_side_angstrom": 12.302, "positions_angstrom": {"C": [[0.841, 0.203, 2.661], [8.519, 10.265, 2.27], [9.619, 11.331, 6.888], [9.873, 8.509, 8.684], [3.804, 11.869, 3.325], [2.03, 9.674, 1.937], [11.243, 8.725, 5.902], [1.44, 10.415, 4.919], [10.084, 0.853, 2.056], [10.827, 0.24, 11.257], [1.459, 11.735, 11.888], [9.764, 8.234, 12.186], [8.743, 10.538, 11.342], [0.055, 2.269, 0.531], [11.352, 10.528, 1.176], [3.066, 1.593, 0.734], [9.259, 2.692, 12.163], [11.841, 2.92, 3.609], [0.423, 0.948, 5.789], [2.749, 2.347, 3.611], [9.572, 1.408, 5.063], [11.812, 9.735, 10.549], [10.812, 11.058, 4.137], [5.62, 1.973, 2.249]], "Si": [[6.566, 0.674, 1.175], [4.049, 2.502, 5.04], [7.815, 1.735, 11.646], [10.578, 9.788, 7.434], [1.749, 11.916, 6.094], [5.46, 10.606, 5.828], [6.588, 7.178, 1.233], [0.131, 3.599, 1.917], [9.458, 0.357, 8.245], [8.541, 5.488, 10.451], [3.412, 8.491, 2.647], [3.783, 4.902, 1.248], [9.946, 9.227, 10.511], [1.635, 5.269, 4.738], [7.877, 0.7, 4.55], [0.885, 2.002, 9.42], [6.805, 9.552, 1.848], [6.996, 9.835, 11.675], [0.115, 9.138, 1.998], [3.968, 0.101, 5.209], [1.326, 0.872, 0.883], [9.983, 5.767, 3.85], [5.157, 11.385, 12.226], [9.593, 9.919, 0.748], [6.448, 4.754, 9.753], [11.057, 3.806, 7.018], [5.664, 3.528, 1.125], [7.933, 11.047, 5.795], [2.283, 4.038, 2.841], [2.771, 3.309, 12.238], [10.92, 5.406, 1.536], [11.682, 4.467, 4.792], [10.055, 5.467, 8.482], [9.218, 4.464, 0.16], [10.623, 1.568, 0.311], [11.454, 7.284, 8.881], [2.219, 9.0, 5.939], [11.451, 0.513, 9.49], [8.329, 3.993, 3.518], [4.081, 1.108, 11.427], [9.682, 7.855, 5.221], [0.308, 8.115, 6.998], [8.033, 7.538, 11.707], [7.416, 4.957, 1.608], [8.74, 7.271, 7.583], [6.338, 2.47, 3.983], [9.166, 9.986, 4.038], [4.943, 10.27, 3.379], [4.164, 7.188, 0.757], [11.971, 11.115, 11.8], [9.038, 12.235, 10.686], [12.037, 9.707, 4.459], [4.098, 7.747, 8.866], [2.054, 11.114, 3.206], [10.745, 0.022, 5.547], [3.954, 6.121, 6.957], [2.737, 3.991, 6.4], [2.708, 10.34, 0.196], [3.003, 7.173, 4.783], [3.877, 9.635, 7.47], [2.232, 11.153, 8.341], [12.299, 10.554, 8.906], [8.418, 12.218, 2.362], [10.078, 2.225, 3.433], [2.223, 0.259, 10.261], [11.35, 11.846, 2.51], [2.903, 8.235, 11.115], [9.392, 2.217, 6.74], [11.416, 7.452, 0.506], [0.776, 2.474, 7.096], [6.065, 6.493, 8.215], [3.841, 1.304, 2.429], [5.787, 2.857, 11.101], [0.899, 1.607, 3.988], [0.593, 3.431, 11.337], [0.377, 8.028, 10.847]]}}, "structure_relaxed_by_dft": {"cubic_cell_side_angstrom": 12.302, "positions_angstrom": {"C": [[0.848, 0.2, 2.665], [8.526, 10.264, 2.272], [9.629, 11.355, 6.883], [9.872, 8.525, 8.699], [3.813, 11.873, 3.329], [2.026, 9.663, 1.946], [11.274, 8.75, 5.929], [1.465, 10.433, 4.925], [10.087, 0.85, 2.049], [10.823, 0.23, 11.247], [1.456, 11.723, 11.896], [9.769, 8.222, 12.194], [8.745, 10.521, 11.358], [0.054, 2.255, 0.521], [11.358, 10.517, 1.185], [3.064, 1.603, 0.726], [9.251, 2.681, 12.145], [11.85, 2.917, 3.601], [0.423, 0.958, 5.797], [2.751, 2.343, 3.595], [9.562, 1.42, 5.06], [11.815, 9.724, 10.557], [10.826, 11.076, 4.138], [5.632, 1.96, 2.228]], "Si": [[6.559, 0.653, 1.144], [4.052, 2.507, 5.021], [7.826, 1.689, 11.628], [10.548, 9.804, 7.419], [1.749, 11.929, 6.115], [5.484, 10.646, 5.831], [6.593, 7.166, 1.279], [0.12, 3.598, 1.906], [9.437, 0.388, 8.25], [8.59, 5.513, 10.445], [3.423, 8.489, 2.68], [3.8, 4.893, 1.253], [9.945, 9.224, 10.521], [1.626, 5.234, 4.699], [7.874, 0.71, 4.53], [0.89, 1.975, 9.428], [6.808, 9.543, 1.865], [7.0, 9.79, 11.665], [0.116, 9.121, 2.013], [3.961, 0.129, 5.226], [1.325, 0.868, 0.879], [9.985, 5.744, 3.836], [5.129, 11.381, 12.262], [9.6, 9.923, 0.746], [6.386, 4.906, 9.933], [11.018, 3.741, 6.996], [5.675, 3.533, 1.112], [7.97, 11.049, 5.773], [2.283, 4.023, 2.808], [2.727, 3.322, 12.253], [10.914, 5.395, 1.519], [11.673, 4.449, 4.795], [10.082, 5.472, 8.412], [9.212, 4.461, 0.15], [10.622, 1.558, 0.299], [11.462, 7.281, 8.912], [2.242, 9.013, 5.934], [11.426, 0.528, 9.478], [8.336, 3.967, 3.497], [4.065, 1.111, 11.408], [9.733, 7.839, 5.224], [0.334, 8.293, 7.13], [8.021, 7.506, 11.74], [7.43, 4.943, 1.592], [8.768, 7.28, 7.566], [6.346, 2.481, 3.978], [9.197, 9.98, 4.036], [4.964, 10.273, 3.372], [4.165, 7.178, 0.784], [11.965, 11.108, 11.804], [9.032, 12.203, 10.664], [12.055, 9.735, 4.483], [4.117, 7.729, 8.824], [2.062, 11.118, 3.205], [10.74, 0.053, 5.535], [3.938, 6.102, 6.924], [2.726, 3.962, 6.374], [2.691, 10.328, 0.204], [2.96, 7.155, 4.78], [3.925, 9.66, 7.454], [2.239, 11.13, 8.352], [0.019, 10.494, 8.884], [8.42, 12.219, 2.335], [10.089, 2.217, 3.431], [2.223, 0.245, 10.258], [11.357, 11.848, 2.506], [2.894, 8.23, 11.129], [9.157, 2.318, 6.73], [11.425, 7.436, 0.527], [0.767, 2.486, 7.123], [6.089, 6.457, 8.147], [3.845, 1.302, 2.413], [5.789, 2.861, 11.12], [0.903, 1.607, 3.985], [0.554, 3.464, 11.312], [0.372, 8.003, 10.879]]}}, "run_times": ["melt and quenches on learned NEPs in LAMMPS, and an anneal on PET-MAD-S 1.6, 6 runs (100 atoms): 2,053 to 4,016 s each on 4 vCPUs (AMD EPYC, Intel Xeon).", "r²SCAN+rVV10 relaxation in VASP, 6 runs (100 atoms): 324 to 1,252 s each on 16 vCPUs (AMD EPYC, Intel Xeon).", "r²SCAN response to a field in VASP, 2 runs (100 atoms): 2,156 to 3,114 s each on 16 vCPUs (AMD EPYC).", "a step, with no result: 9,570 s on 16 vCPUs (AMD EPYC).", "r²SCAN+rVV10 force constants in VASP, 2 runs (100 atoms): 546 to 787 s each on 16 vCPUs (AMD EPYC).", "r²SCAN+rVV10 elastic constants in VASP, 6 runs (100 atoms): 694 to 1,505 s each on 16 vCPUs (AMD EPYC, Intel Xeon).", "HSE06 levels in VASP, 4 runs (100 atoms): 107 to 153 s each on 16 vCPUs (AMD EPYC).", "r²SCAN optical spectrum in VASP, 4 runs (100 atoms): 352 to 585 s each on 16 vCPUs (AMD EPYC, Intel Xeon).", "r²SCAN response to a field in VASP, with no result, 2 runs: 49 to 107 s each on 16 vCPUs (AMD EPYC, Intel Xeon)."]}